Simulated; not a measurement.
{"formula": "Cu2ZnSnSe3S", "space_group": "P1", "property": "a calculation that gave no result", "of": {"calculation": "a switching path"}, "method": {"name": "a switching path, for the crystal as relaxed in r²SCAN", "program": "The DFT code for the ground state"}, "notes": ["The remaining notes are on the crystal's structure and ground state.", "r²SCAN puts Cu's and Ag's filled d levels too high, so such a compound's gap is typically 0.6 to 1.1 eV too narrow, and can close."], "structure": {"cell": {"a": 5.625, "b": 5.627, "c": 6.872, "alpha": 114.05, "beta": 113.9, "gamma": 90.16}, "sites": [["Cu", "1a", 0, 0, 0], ["Cu", "1a", 0.2953, 0.7635, 0.5282], ["Zn", "1a", 0.5277, 0.4827, 0.0084], ["Sn", "1a", 0.7702, 0.2402, 0.5157], ["Se", "1a", 0.1623, 0.6411, 0.7755], ["Se", "1a", 0.3739, 0.373, 0.2542], ["Se", "1a", 0.9134, 0.8537, 0.2547], ["S", "1a", 0.6448, 0.1129, 0.7714]], "relaxed_in": "r²SCAN", "starting_structure": "a calculated one from the Materials Project"}, "ground_state": {"method": "r²SCAN", "program": "dft", "energy_above_hull_meV_per_atom": 16, "magnetic_order": "none"}, "notes_on_the_results": {"notes": ["The polarisation would be the change from a reference, a non-polar structure halfway to the reversed crystal, and each one that DFT was given couldn't be relaxed, or changed too far as it relaxed. The search found only far references, which take a large shear, or a shift of over 1.2 Å for some atom or 0.56 Å as a root mean square. A real crystal may well not switch by so long a route."]}, "run_times": {"this_calculation": ["The learned potential PET-OMat, screening of polarisation-switching paths (8 atoms, 2 paths): 14 s on 4 vCPUs (AMD EPYC).", "r²SCAN relaxation, 4 runs (8 atoms): from 25 s (252 k-points, 6 steps) to 41 s (294 k-points, 9 steps) on 16 vCPUs (AMD EPYC), summing to 2.1 min.", "r²SCAN single point, 2 runs (8 atoms): 18 s (560 k-points) and 22 s (576 k-points) on 16 vCPUs (AMD EPYC).", "Together these used 46 vCPU-minutes."]}}